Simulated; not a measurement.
{"formula": "W5Mo6Cr", "space_group": "Immm", "property": "electric field gradients and quadrupole couplings", "method": {"name": "r²SCAN", "program": "dft", "known_error": "In our tests on 74 crystals, none a known magnet or with a U, 83 quadrupole couplings lay typically 10% from the measured ones, but small ones can be far off, and in four salts with nearly degenerate d orbitals Fe's Mössbauer splittings were mostly 1.6 to 3 times too large."}, "notes": ["The gradients are for atoms at rest. Vzz is the tensor's principal value of largest size. A coupling is the size of eQVzz/h, for the isotope's tabulated quadrupole moment Q (Stone, IAEA, INDC(NDS)-0833, 2021). A site's number counts its element's sites in the structure's order.", "Spin–orbit coupling is left out, which can move the gradients at and beside W. In our tests it moved some heavy elements' by next to nothing, and Bi's in Bi₂Se₃ by over half.", "We haven't compared a gradient at W1 and W2 with measurement, so the known error doesn't cover it.", "The gradients are those of the magnetic state, whose order, uneven filling of the orbitals or slight distortion can give a site a gradient or an asymmetry that the structure's symmetry forbids. Where it makes a site's atoms differ, the largest is given. An NQR line leaves out the hyperfine field of that order, which would split it.", "The remaining notes are on the crystal's structure and ground state.", "r²SCAN puts the magnetic metals Cr, Fe and Co too low in energy beside many of their compounds, so one that has been made can seem unstable, most of all where that element is among its competing phases.", "r²SCAN can give a metal moments that are too large, or that the real one lacks, and can choose the wrong order."], "caution": "Some of these results are doubtful; see the notes after them.", "structure": {"cell": {"a": 4.441, "b": 6.277, "c": 13.324}, "sites": [["W", "2a", 0, 0, 0], ["W", "4i", 0, 0, 0.3347], ["W", "4j", 0.5, 0, 0.1665], ["Mo", "4h", 0, 0.2473, 0.5], ["Mo", "8l", 0, 0.2514, 0.1656], ["Cr", "2d", 0.5, 0, 0.5]], "relaxed_in": "r²SCAN", "starting_structure": "a calculated one from the Alexandria database"}, "values": {"sites": {"W1": {"Vzz_1e21_V_per_m2": 4.09, "asymmetry": 0.44}, "W2": {"Vzz_1e21_V_per_m2": -2.36, "asymmetry": 0.28}, "W3": {"Vzz_1e21_V_per_m2": null}, "Mo1": {"Vzz_1e21_V_per_m2": 1.05, "asymmetry": 0.95, "isotope": "95Mo", "quadrupole_coupling_size_MHz": 0.559, "highest_NQR_line_MHz": 0.149}, "Mo2": {"Vzz_1e21_V_per_m2": 1.15, "asymmetry": 0.07, "isotope": "95Mo", "quadrupole_coupling_size_MHz": 0.614, "highest_NQR_line_MHz": 0.184}, "Cr": {"Vzz_1e21_V_per_m2": -0.14, "asymmetry": 0.12, "Vzz_axis": "along a", "isotope": "53Cr", "quadrupole_coupling_size_MHz": 0.495, "highest_NQR_line_MHz": 0.248}}}, "ground_state": {"method": "r²SCAN", "program": "dft", "energy_above_hull_meV_per_atom": 54, "magnetic_order": "ferromagnetic"}, "notes_on_the_results": {"notes": ["In 10²¹ V/m², Vzz comes out as −0.34 (asymmetry 0.15) at W3. That isn't given as a value, since it changes much with the k-points.", "At Cr, a coarser mesh of k-points changes the gradient by 10%.", "By Löwdin's projections, Cr's d orbitals hold 5.08 electrons, and dxy + dx²−y² − (dxz + dyz)/2 − dz² is −0.01, with z along the axis of Vzz. These counts move charge from anions to cations, so they compare only between sites with like neighbours, and to about 0.03 electron. A positive imbalance makes Vzz more positive, but uneven p orbitals, which aren't counted, often outweigh it.", "At W1, W2, Mo1 and Mo2, a coarser mesh of k-points may change the gradient by up to a quarter, or by 0.04 × 10²¹ V/m² where it is small.", "Where the asymmetry is near 1, Vzz's sign and axis say little."]}, "run_times": {"this_property": ["r²SCAN single point with electric field gradients, 2 runs (12 atoms, spin-polarised): 47 s (480 k-points) and 2.1 min (1,080 k-points) on 16 vCPUs.", "r²SCAN single point (12 atoms, 480 k-points, spin-polarised): 64 s on 16 vCPUs (AMD EPYC).", "Together these used 64 vCPU-minutes."]}}